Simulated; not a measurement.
{"formula": "LaCoNb2N4", "space_group": "Cmcm", "property": "magnetic ground state among collinear orders", "method": {"name": "r²SCAN", "program": "dft", "known_error": "On metals of V to Ni other than oxides and halides in our tests, it told rightly whether a magnet has a net moment or is an antiferromagnet in 82 of 96, made strong magnets' net moments 14% too large on average, and gave moments to 13 of 22 that have no magnetic order. Its competing phases and elements may have used any of our builds. Put on one zero, their energies agreed within 0.13 meV per atom in nine of ten, but about one magnetic run in fifty ended in another state."}, "notes": ["The moments are spins alone, and a site's is that within a sphere whose radius is about 0.4 of its atom's shortest bond.", "A label such as N2 counts that element's sites, in the structure's order.", "Plain r²SCAN's moments in the antiferromagnetic metals that we tested were about right where the measured ones are large, but 1 to 2 μB too high where those are about 2 μB or less. Plain r²SCAN also gives moments, small or large, to many metals that have no magnetic order.", "r²SCAN puts the magnetic metals Cr, Fe and Co too low in energy beside many of their compounds, so this crystal's energy above the hull may be too high."], "caution": "Some of these results are doubtful; see the notes after them.", "structure": {"cell": {"a": 3.192, "b": 10.873, "c": 10.804}, "sites": [["La", "4c", 0, 0.1042, 0.25], ["Co", "4c", 0, 0.8394, 0.25], ["Nb", "8f", 0, 0.3683, 0.0574], ["N", "4a", 0, 0, 0], ["N", "4c", 0, 0.4373, 0.25], ["N", "8f", 0, 0.2689, 0.6086]], "relaxed_in": "r²SCAN", "starting_structure": "a calculated one from the Alexandria database"}, "values": {"magnetic_order": "antiferromagnetic", "kind_of_order_is_decided_in_this_method": true, "net_moment_μB_per_formula_unit": 0.0, "site_moments_μB": {"Co": [1.01, -1.01], "Nb": [0.05, -0.05], "N2": [0.06, -0.06]}, "list_of_orders": [{"order": "the ground state's order (spins opposed in all of the Co–Co pairs at 5.66 Å and all at 5.94 Å)", "energy_meV_per_magnetic_atom": -11.7}, {"order": "spins opposed in none of the Co–Co pairs at 5.66 Å and all at 5.94 Å", "energy_meV_per_magnetic_atom": -5.4}, {"order": "spins opposed in none of the Co–Co pairs at 5.66 Å and half at 5.94 Å", "energy_meV_per_magnetic_atom": -2.8}, {"order": "parallel spins", "energy_meV_per_magnetic_atom": 0}]}, "ground_state": {"method": "r²SCAN", "program": "dft", "energy_above_hull_meV_per_atom": 87}, "notes_on_the_results": {"notes": ["By their coarse meshes of k-points, the list's energies can be several meV off.", "Spins are parallel out to 3.19 Å, and opposed in all of the Co–Co pairs at 5.67 Å and in all at 5.96 Å. The spins form (010) layers 1.9 to 3.5 Å apart, two up and two down.", "This is the lowest state found from 17 collinear starts. The list's distances and energies, per Co, are from rougher runs with fewer k-points, on the structure relaxed from parallel spins. With the two compared states relaxed and with the full k-points, this state lies 19.2 meV per Co below parallel spins. The list leaves out further states, from +2.7 up.", "The ground state's bands, in r²SCAN, touch or overlap only slightly, and that functional can close a real gap."]}}